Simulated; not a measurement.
{"formula": "SrIrGa", "space_group": "C2/m", "property": "electric field gradients and quadrupole couplings", "method": {"name": "r²SCAN", "program": "dft", "known_error": "These runs use's own PAW data, which differ from the ground state's."}, "notes": ["The gradients are for atoms at rest. Vzz is the tensor's principal value of largest size. A coupling is the size of eQVzz/h, for the isotope's tabulated quadrupole moment Q (Stone, IAEA, INDC(NDS)-0833, 2021).", "Spin–orbit coupling is left out, which can move the gradients at and beside Ir. In our tests it moved some heavy elements' by next to nothing, and Bi's in Bi₂Se₃ by over half."], "caution": "Some of these results are doubtful; see the notes after them.", "values": {"sites": {"Sr": {"Vzz_1e21_V_per_m2": 5.15, "asymmetry": 0.82, "isotope": "87Sr", "quadrupole_coupling_size_MHz": 38.0, "highest_NQR_line_MHz": 5.97}, "Ir": {"Vzz_1e21_V_per_m2": -2.61, "asymmetry": 0.31, "Vzz_axis": "at 38° to its shortest bond (to Ir)", "isotope": "191Ir", "quadrupole_coupling_size_MHz": 51.5, "highest_NQR_line_MHz": 26.2}, "Ga": {"Vzz_1e21_V_per_m2": 5.98, "asymmetry": 0.68, "isotope": "69Ga", "quadrupole_coupling_size_MHz": 24.7, "highest_NQR_line_MHz": 13.3}}}, "structure": {"cell": {"a": 11.33, "b": 4.208, "c": 7.477, "beta": 129.79}, "sites": [["Sr", "4i", 0.0683, 0, 0.334], ["Ir", "4i", 0.3623, 0, 0.9156], ["Ga", "4i", 0.2872, 0, 0.1777]], "relaxed_in": "r²SCAN", "starting_structure": "a calculated one from the Alexandria database"}, "ground_state": {"method": "r²SCAN", "program": "dft", "energy_above_hull_meV_per_atom": 46, "magnetic_order": "none"}, "notes_on_the_results": {"notes": ["At Ir, a coarser mesh of k-points changes the gradient by 7%.", "By Löwdin's projections in the DFT code, Ir's d orbitals hold 8.12 electrons, and dxy + dx²−y² − (dxz + dyz)/2 − dz² is +0.05, with z along the axis of Vzz. These counts move charge from anions to cations, so they compare only between sites with like neighbours, and to about 0.03 electron. A positive imbalance makes Vzz more positive, but uneven p orbitals, which aren't counted, often outweigh it.", "The gradient at Ir is less sure than the known error says.", "At Sr and Ga, a coarser mesh of k-points may change the gradient by up to a quarter, or by 0.04 × 10²¹ V/m² where it is small.", "Where the asymmetry is near 1, Vzz's sign and axis say little.", "The remaining notes are on the crystal's structure and ground state.", "The crystal lies 46 meV per atom above another structure of this formula, one from OQMD in space group P4/nmm."]}, "run_times": {"this_property": ["r²SCAN single point with electric field gradients (6 atoms, 3,200 k-points): 36 s on 16 vCPUs (Intel Xeon).", "r²SCAN single point with electric field gradients on a coarser k-mesh as a check (6 atoms, 1,536 k-points): 87 s on 4 vCPUs (Intel Xeon).", "r²SCAN single point (6 atoms, 672 k-points): 50 s on 4 vCPUs (Intel Xeon).", "Together these used 19 vCPU-minutes."]}}